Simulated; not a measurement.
{"formula": "Cs2PbSn2Se4", "space_group": "C2/m", "property": "effective masses", "method": {"name": "r²SCAN+rVV10 without spin–orbit coupling or phonons, as the bare bands' conductivity masses, averaged over each edge's carriers at 300 K", "program": "The DFT code and BoltzTraP2 26.3.1", "known_error": "In our tests against HSE06 with spin–orbit coupling, r²SCAN's mean masses were 8% off for the electrons of 12 semiconductors and 13% off for the holes of nine, which were mostly too light."}, "notes": ["A carrier's mass is the harmonic mean over directions.", "The distance to the next band is the least at one k-point, among the states within 0.1 eV of the edge.", "Spin–orbit coupling on its heavy atoms can change the masses markedly.", "Coordinates of k are in the reciprocal axes of the conventional cell."], "caution": "The crystal's structure or ground state is in some doubt; see the notes after the results.", "structure": {"cell": {"a": 18.054, "b": 4.207, "c": 9.091, "beta": 118.01}, "sites": [["Cs", "4i", 0.1161, 0, 0.5387], ["Pb", "2a", 0, 0, 0], ["Sn", "4i", 0.3026, 0, 0.9497], ["Se", "4i", 0.1883, 0, 0.2425], ["Se", "4i", 0.4558, 0, 0.1998]], "relaxed_in": "r²SCAN+rVV10", "starting_structure": "a calculated one from the Alexandria database"}, "values": {"electron_mass_mₑ": 0.46, "electron_masses_by_direction_mₑ": {"normal to the bc plane": 0.32, "along b": 0.38, "along c": 1.3}, "electron_density_of_states_mass_mₑ": 0.92, "effective_density_of_conduction_states_at_300_K_per_cm3": 2.2e+19, "conduction_bottom_at": "zone-boundary point k = (0, 0, 0.5)", "distance_to_the_next_conduction_band_eV": 0.39, "hole_mass_mₑ": 0.64, "hole_masses_by_direction_mₑ": {"along b": 0.25, "at 16° from a": 1.6, "at 16° from the normal to the ab plane": 6.8}, "hole_density_of_states_mass_mₑ": 2.7, "effective_density_of_valence_states_at_300_K_per_cm3": 1.1e+20, "valence_top_at": "near k = (0.08, 0.1, 0.07)", "distance_to_the_next_valence_band_eV": 0.72}, "ground_state": {"method": "r²SCAN+rVV10", "program": "dft", "energy_above_hull_meV_per_atom": 20, "magnetic_order": "none"}, "notes_on_the_results": {"notes": ["The remaining notes are on the crystal's structure and ground state.", "Spin–orbit coupling narrows the gap in r²SCAN+rVV10 little, if at all. In our tests on such compounds of Pb, Bi or Po, that gap was typically 20 to 30% narrower than HSE06's, which may itself be too wide."]}, "run_times": {"this_property": ["r²SCAN+rVV10 single point with band energies, 5 runs (9 atoms, 36 k-points): from 13 s (bands at 58 k-points) to 30 s (bands at 259 k-points) on 16 vCPUs (Intel Xeon), summing to 99 s.", "r²SCAN+rVV10 single point with band energies, 2 runs (9 atoms, 36 k-points): 13 s (bands at 1 k-point) and 19 s (bands at 24 k-points) on 4 vCPUs (Intel Xeon).", "BoltzTraP2, band interpolation and Boltzmann transport (9 atoms, 3 bands, 551 irreducible k-points): 29 s on 4 vCPUs (Intel Xeon).", "Together these used 30 vCPU-minutes."]}}